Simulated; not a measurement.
{"formula": "(NH4)2RuCl6", "space_group": "Fm-3m", "property": "magnetocrystalline anisotropy and orbital moments", "method": {"name": "r²SCAN with spin–orbit coupling, by second variation with a local stand-in for r²SCAN's exchange–correlation kernel in the spins' response", "program": "dft", "known_error": "On insulators with first-row d³ or high-spin d⁵ ions in our tests, it missed the measured anisotropy by up to 0.35 meV per magnetic atom."}, "notes": ["The finest k-mesh has 1,728 points, with 130 empty bands and a smearing of 0.1 eV.", "The remaining notes are on the crystal's structure and ground state.", "Without a U, the gap in r²SCAN+rVV10 of a compound with moments on an open d shell can be several times too narrow.", "r²SCAN+rVV10 can choose the wrong magnetic order, or give one to a crystal that really has none."], "caution": "Some of these results are doubtful; see the notes after them.", "structure": {"cell": {"a": 9.711}, "sites": [["N", "8c", 0.25, 0.25, 0.25], ["H", "32f", 0.3109, 0.3109, 0.3109], ["Ru", "4a", 0, 0, 0], ["Cl", "24e", 0.2404, 0, 0]], "relaxed_in": "r²SCAN+rVV10", "starting_structure": "a calculated one from the Open Quantum Materials Database"}, "values": {"anisotropy_constant_MJ_per_m3": null}, "ground_state": {"method": "r²SCAN+rVV10", "program": "dft", "energy_above_hull_meV_per_atom": 0, "magnetic_order": "ferromagnetic"}, "notes_on_the_results": {"notes": ["None of the figures below is given as a value, since r²SCAN loses the gap that the crystal has in its ground state.", "Spin–orbit coupling is added to the collinear state by second variation. In r²SCAN the spin moments within atomic spheres are Ru 1.31, Cl 0.06 μB. The net spin moment gives μ₀M = 0.10 T.", "The spins come out lying in the plane at right angles to [1 −1 −1]. Along [1 −1 −1] they cost 0.072 meV per magnetic atom more, so K = −0.050 MJ/m³, to within about 0.009 from the k-points and their smearing. The order has less symmetry than the crystal, and these directions are for one of its domains.", "Orbital moments within atomic spheres, in second variation, with the spins along [1 −1 −1] and then along [110], and positive where parallel to the atom's spin: Ru 0.215 and 0.218; Cl 0.008 and 0.008 μB.", "The remaining notes are on the crystal's structure and ground state.", "A distortion to a lower symmetry strains the crystal by up to 0.5% and shifts atoms by up to 0.01 Å, which is averaged out in the structure that is given.", "The ground state leaves out spin–orbit coupling, which is strong on Ru, and can change or remove the moments, and with them the order and any gap."]}, "run_times": {"this_property": ["r²SCAN single point with force-theorem magnetic anisotropy (17 atoms, 4×4×4 k-mesh, spin-polarised): 63 s on 4 vCPUs (Intel Xeon).", "r²SCAN single point with force-theorem magnetic anisotropy, 2 runs (17 atoms, 6×6×6 k-mesh, spin-polarised): 42 s and 2.0 min (12×12×12 k-mesh for the non-self-consistent bands) on 16 vCPUs (Intel Xeon).", "pymatgen, Ewald sums of magnetic dipoles: 1 s on 4 vCPUs (AMD EPYC).", "Together these used 47 vCPU-minutes."]}}